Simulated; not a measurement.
{"formula": "Ag2SO4", "space_group": "I-42m", "property": "relaxed structure and formation energy", "method": {"name": "r²SCAN", "program": "dft", "known_error": "On oxides and halides in our tests, it missed measured formation enthalpies by 0.07 eV per atom and volumes by 1% on average. Its competing phases and elements may have used any of our builds. Put on one zero, their energies agreed within 0.13 meV per atom in nine of ten, but about one magnetic run in fifty ended in another state."}, "notes": ["A learned potential took the relaxation's first steps, and DFT finished it. No distortion of lower symmetry was looked for, except any that an order of spins or orbitals brings, so the crystal may be unstable against one.", "The hull is built from a list of measured and predicted phases of these elements, in the same method. Most of those were relaxed by a learned potential and then loosely by DFT, which in a few left the potential's cell as it was.", "In our tests the cohesive energies of 22 transition metals missed by 0.4 eV per atom on average, and a compound carries its elements' errors in proportion.", "The formation energy is relative to fcc Ag, orthorhombic S₈ and O₂ molecules.", "r²SCAN puts Cu's and Ag's filled d levels too high, so such a compound's gap is typically 0.8 to 1.5 eV too narrow, and can close."], "values": {"formation_energy_eV_per_atom": -0.96, "energy_above_hull_meV_per_atom": 26, "cohesive_energy_eV_per_atom": 3.83, "band_gap_eV": 1.34, "gap_is_direct": false, "least_direct_gap_eV": 2.33, "density_g_per_cm3": 4.9, "volume_Å3_per_atom": 15.08, "magnetic_order": "none", "dimensions_of_bonding": 3, "is_polar": false, "nearest_neighbours_Å": {"S–O": 1.49, "Ag–O": 2.37}, "neighbours": {"Ag": "4 O at 2.37 Å and 2 Ag at 2.98 Å [AgO₄, with angles of 94 and 148°]", "S": "4 O at 1.49 Å", "O": "1 S at 1.49 Å and 2 Ag at 2.37 Å"}, "lowest_mixture_of_other_formulas": [{"formula": "Ag3SO4", "space_group": "Fm-3m", "share_of_atoms": 0.571, "formation_energy_eV_per_atom": -0.901, "structure_is_from": "our own calculations"}, {"formula": "AgSO4", "space_group": "C2/c", "share_of_atoms": 0.429, "formation_energy_eV_per_atom": -1.013, "structure_is_from": "the Materials Project"}], "energy_above_that_mixture_meV_per_atom": -11}, "measured": ["Measured on Ag2SO4 (orthorhombic, Fddd): band gap 3.86 eV (powder, 300 K, UV-vis-NIR diffuse reflectance).", "Measured on Ag2SO4 (orthorhombic, Fddd): density 5.45 g/cm³.", "Measured on Ag2SO4 (orthorhombic, Fddd): density 5.45 g/cm³ (302.4 K).", "Measured on Ag2SO4 (Fddd): formation enthalpy -1.06 eV/atom (298.15 K, evaluated thermochemical table).", "Measured on Ag2SO4 (Fddd): formation enthalpy -716 kJ/mol (298.15 K, evaluated thermochemical table).", "Measured on Ag2SO4 (orthorhombic, Fddd): formation enthalpy -715 kJ/mol, or -1.06 eV/atom (298 K).", "Measured on Ag2SO4 (Fddd): optical gap 3.86 eV (at room temperature, by diffuse reflectance, on a polycrystalline sample).", "Measured on Ag2SO4 (Fddd): volume 13.40 Å³/atom (diffraction)."], "structure": {"cell": {"a": 5.953, "c": 5.959}, "sites": [["Ag", "4d", 0, 0.5, 0.25], ["S", "2a", 0, 0, 0], ["O", "8i", 0.1459, 0.1459, 0.141]], "relaxed_in": "r²SCAN", "before_relaxation": {"source": "a calculated one from the Alexandria database", "space_group": "I-42m", "cell": {"a": 5.948, "c": 6.503}, "sites": [["Ag", "4d", 0, 0.5, 0.25], ["S", "2a", 0, 0, 0], ["O", "8i", 0.1474, 0.1474, 0.13]]}}, "notes_on_the_results": {"notes": ["Through its 4 O, Ag shares corners with 4 Ag (Ag–O–Ag 125°) and 4 S. Through its 4 O, S shares corners with 8 Ag.", "The crystal lies 26 meV per atom above another structure of this formula, one from the Materials Project in space group Fddd. That structure has a formation energy of −0.986 eV per atom and 13.7 Å³ per atom, and is listed with 14 atoms in its primitive cell. On its own mesh of k-points, that structure's gap is 1.7 eV in r²SCAN. The Materials Project or the COD lists a sample in that space group.", "No moments survive from a start with parallel spins.", "The band gap is indirect, from the zone-boundary point k = (0, 0, 1) to Γ. The least direct gap lies at a point near k = (0, 0, 0.08). Here k is in the reciprocal axes of the conventional cell."]}, "run_times": {"relaxation_and_ground_state": ["The learned potential PET-MAD, first guess at the structure, which DFT may not use (7 atoms): 12 s on 4 vCPUs (Intel Xeon).", "r²SCAN single point, 2 runs (7 atoms): 10 s (7×7×7 k-mesh) and 11 s (5×5×5 k-mesh, spin-polarised) on 4 vCPUs (AMD EPYC).", "r²SCAN relaxation (7 atoms, 5×5×5 k-mesh, 5 steps): 11 s on 4 vCPUs (AMD EPYC).", "r²SCAN single point with band energies, 3 runs (7 atoms, 5×5×5 k-mesh): from 7 s (bands at 10 k-points) to 12 s (bands at 60 k-points) on 4 vCPUs (AMD EPYC), summing to 27 s.", "Together these used 4.7 vCPU-minutes."]}}